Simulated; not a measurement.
{"material": "amorphous Si₆₇H₃₃ at 2.182 g/cm³", "family": "covalent amorphous films", "design": {"base": "Si", "second": "H", "second_percent": 33, "third": null, "third_percent": 0, "fourth": null, "fourth_percent": 0, "packing": 101}, "nominal_atomic_percent": {"H": 33.0, "Si": 67.0}, "method": "One cell of this glass, which learned potentials quenched from the melt and DFT then relaxed. One cell's values scatter about the glass's. Springs hindered gas molecules from forming while it was hot, and where there is Si they also hinder any O from bonding to C or H. The density is an input. So fast a quench leaves far more dangling bonds than a real film has, and the composition may really crystallise or unmix. VASP then calculated the cells in r²SCAN+rVV10 at one k-point, without spin. A cell counts as relaxed if no force is over 0.15 eV/Å. A learned potential proposes how the ions follow a strain or a field, and directions in which it slides are pinned. That can leave one cell's modulus a fifth too high. The moduli are Voigt's averages, an upper bound. Neighbours are counted within 0.4 Å of the sum of their covalent radii but not across four-membered rings, and their means are over the atoms other than hydrogen. The mean bond length averages each kind of bond's median, and leaves out bonds to hydrogen. The formation energy is from the elements' crystals and molecules, whose runs had their own cutoff and k-meshes, with no correction. The electrons' responses are plain r²SCAN's. The spectrum is of independent electrons on a finer mesh, with the empty bands raised by HSE06's shift. The index is at 633 nm, from ε∞ in a finite field, with that spectrum's dispersion. A defect's absorption can pull a cell's index below √ε∞.", "check_against_measurements": {"summary": "Against measurements on deposited films, at their measured densities, this method's mean error, and its root-mean-square error in a change, were: Young's modulus 15% high and 31% (9 cases, and 4 with no value); index 31% high and 76% (10 cases, and 7 with no value); dielectric constant κ 4% low and 23% (13 cases, and 1 with no value). Over amorphous materials of all sorts, they were 1% high and 2% for 50 bond lengths, and 1% high and 13% for 53 coordination numbers. The index did no better than predicting no change. No formation energy or thermal conductivity was compared.", "properties": {"Young's modulus": {"bar": "missed, with an error in a change of 31%, against a bar of 22% and 143% for predicting no change", "least_change_taken_as_resolved": "37%"}, "dielectric constant κ": {"bar": "missed, with an error in a change of 23%, against a bar of 15% and 40% for predicting no change", "least_change_taken_as_resolved": "27%"}, "mean bond length": {"bar": "missed, with an error in a change of 2.7% among films, against a bar of 2% and 22% for predicting no change", "least_change_taken_as_resolved": "4%"}, "mean coordination number": {"bar": "missed, with an error in a change of 13% (15% among films), against a bar of 10% and 69% for predicting no change", "least_change_taken_as_resolved": "17%"}}, "failed": {"refractive index": "an error in a change of 76%, against a bar of 3.5% and 18% for predicting no change"}}, "atoms_in_the_cell": {"H": 42, "Si": 86}, "density_g_per_cm3": 2.182, "youngs_modulus_gpa": 83.742, "mean_coordination": 3.977, "mean_bond_length_angstrom": 2.324, "formation_energy_ev_per_atom": 0.228, "pressure_gpa": 4.978, "static_dielectric_constant": 13.692, "refractive_index": 3.746, "bulk_modulus_gpa": 62.017, "shear_modulus_gpa": 32.841, "electronic_dielectric_constant": 11.367, "hse06_gap_between_levels_at_gamma_ev": 0.716, "failures": [], "structure_from_the_learned_potential": {"cubic_cell_side_angstrom": 12.321, "positions_angstrom": {"H": [[8.343, 9.568, 9.701], [8.64, 1.206, 9.044], [6.733, 7.352, 10.995], [7.313, 2.082, 2.384], [6.881, 3.563, 8.063], [8.117, 7.464, 8.861], [7.118, 9.856, 7.337], [4.194, 4.221, 0.762], [10.32, 6.197, 11.722], [8.442, 4.695, 8.06], [8.517, 6.479, 4.693], [7.272, 5.435, 6.052], [6.322, 8.897, 9.135], [6.719, 7.558, 4.16], [7.183, 7.728, 6.686], [6.934, 11.992, 6.452], [6.038, 2.887, 4.16], [8.129, 0.21, 3.61], [8.227, 4.083, 2.27], [4.675, 3.542, 3.021], [9.226, 10.774, 7.676], [7.726, 10.346, 4.801], [8.937, 0.731, 5.594], [3.216, 8.928, 4.398], [6.903, 5.695, 9.015], [8.931, 3.515, 11.771], [6.147, 9.266, 3.258], [7.68, 9.336, 11.959], [7.962, 3.052, 9.698], [5.904, 0.638, 3.995], [4.985, 11.915, 5.841], [5.308, 5.573, 2.372], [0.497, 11.907, 6.555], [3.444, 5.162, 3.769], [4.479, 10.027, 5.902], [7.947, 5.812, 12.063], [8.08, 4.036, 4.492], [8.812, 5.235, 10.131], [6.944, 3.27, 0.083], [8.713, 7.493, 10.743], [6.517, 6.843, 1.04], [9.431, 11.436, 9.634]], "Si": [[5.584, 5.931, 8.386], [0.441, 4.032, 0.45], [11.665, 0.327, 9.718], [10.888, 2.742, 0.839], [5.782, 5.394, 6.108], [5.186, 9.555, 0.435], [11.889, 10.395, 9.792], [9.215, 6.171, 0.394], [8.457, 7.583, 7.434], [10.938, 0.712, 11.978], [3.565, 0.022, 5.83], [5.119, 11.207, 11.057], [9.374, 7.533, 4.109], [2.763, 6.889, 1.163], [6.776, 11.243, 7.72], [11.518, 9.962, 1.521], [0.003, 0.992, 6.368], [1.204, 0.807, 2.775], [0.238, 11.967, 1.021], [8.169, 12.165, 9.368], [11.727, 7.424, 4.474], [9.392, 7.949, 1.821], [3.914, 3.209, 1.817], [3.027, 9.183, 1.33], [0.939, 4.117, 4.044], [5.228, 12.196, 2.92], [3.888, 6.479, 11.489], [10.915, 4.272, 3.763], [5.848, 7.417, 12.171], [11.293, 5.178, 8.096], [3.013, 11.917, 3.641], [9.601, 4.438, 1.818], [1.938, 10.779, 0.098], [11.649, 0.532, 4.158], [1.196, 9.68, 6.658], [0.056, 7.736, 11.251], [1.2, 6.129, 5.247], [3.642, 2.22, 6.438], [4.702, 11.435, 8.736], [8.847, 10.26, 1.887], [1.457, 0.772, 8.742], [10.692, 10.799, 3.636], [11.146, 3.322, 9.418], [4.885, 1.465, 8.355], [8.892, 12.166, 0.562], [6.457, 10.314, 2.252], [11.731, 7.714, 2.165], [0.558, 6.349, 0.726], [4.195, 4.831, 9.831], [5.15, 8.223, 8.53], [9.268, 5.427, 7.072], [10.743, 1.535, 7.958], [8.933, 1.893, 6.526], [9.07, 9.714, 4.851], [8.456, 1.146, 2.507], [0.266, 9.596, 4.493], [6.187, 2.098, 11.897], [2.51, 1.748, 10.534], [7.121, 0.078, 11.369], [5.388, 7.209, 4.709], [4.641, 2.664, 10.284], [8.725, 8.949, 10.984], [0.897, 3.472, 10.572], [9.293, 3.905, 5.341], [5.502, 3.203, 5.5], [4.133, 6.225, 3.005], [10.852, 9.449, 11.647], [1.534, 9.478, 10.617], [9.06, 3.798, 10.335], [2.08, 4.769, 9.019], [6.766, 2.335, 7.237], [11.689, 9.112, 7.922], [4.758, 1.226, 1.143], [1.667, 3.044, 2.146], [1.433, 2.72, 5.898], [0.9, 4.618, 7.019], [2.379, 9.723, 3.464], [3.39, 0.15, 11.971], [12.023, 7.133, 9.043], [2.582, 11.315, 7.692], [10.495, 2.101, 3.018], [3.362, 8.227, 9.998], [9.659, 9.509, 7.036], [2.426, 7.701, 6.477], [4.55, 8.609, 6.314], [1.964, 7.022, 8.64]]}}, "structure_relaxed_by_dft": {"cubic_cell_side_angstrom": 12.321, "positions_angstrom": {"H": [[8.307, 9.574, 9.683], [8.57, 1.218, 9.025], [6.741, 7.407, 10.965], [7.325, 2.052, 2.333], [6.904, 3.594, 8.065], [8.198, 7.411, 8.917], [7.105, 9.856, 7.332], [4.232, 4.222, 0.849], [10.329, 6.146, 11.672], [8.456, 4.709, 8.087], [8.514, 6.478, 4.72], [7.274, 5.455, 6.071], [6.339, 8.876, 9.109], [6.75, 7.536, 4.128], [7.172, 7.729, 6.758], [6.926, 12.023, 6.447], [6.073, 2.917, 4.128], [8.117, 0.149, 3.577], [8.178, 4.109, 2.282], [4.491, 3.526, 3.182], [9.214, 10.77, 7.685], [7.711, 10.313, 4.8], [8.891, 0.755, 5.533], [3.171, 8.918, 4.404], [6.928, 5.696, 8.965], [9.042, 3.486, 11.77], [6.094, 9.214, 3.251], [7.707, 9.404, 11.968], [7.915, 3.021, 9.757], [5.937, 0.588, 4.079], [4.958, 11.932, 5.856], [5.34, 5.547, 2.407], [0.523, 11.913, 6.602], [3.39, 5.247, 3.797], [4.53, 10.055, 5.901], [7.927, 5.805, 12.038], [8.07, 4.07, 4.485], [8.81, 5.216, 10.128], [6.97, 3.296, 0.06], [8.721, 7.51, 10.813], [6.532, 6.878, 1.039], [9.412, 11.425, 9.624]], "Si": [[5.585, 5.915, 8.365], [0.398, 4.052, 0.423], [11.706, 0.36, 9.68], [10.881, 2.707, 0.838], [5.78, 5.399, 6.08], [5.19, 9.569, 0.419], [11.937, 10.43, 9.794], [9.224, 6.121, 0.347], [8.467, 7.579, 7.477], [10.957, 0.709, 11.929], [3.533, 0.03, 5.837], [5.104, 11.268, 11.076], [9.373, 7.524, 4.121], [2.792, 6.87, 1.144], [6.752, 11.246, 7.701], [11.51, 9.956, 1.509], [0.021, 1.003, 6.394], [1.206, 0.805, 2.763], [0.223, 11.96, 1.014], [8.152, 12.16, 9.355], [11.711, 7.413, 4.506], [9.347, 7.863, 1.82], [3.892, 3.2, 1.883], [3.04, 9.166, 1.34], [0.922, 4.106, 3.979], [5.268, 12.187, 2.967], [3.908, 6.46, 11.472], [10.89, 4.222, 3.759], [5.859, 7.425, 12.15], [11.308, 5.193, 8.096], [3.024, 11.916, 3.637], [9.567, 4.397, 1.811], [1.963, 10.787, 0.126], [11.68, 0.506, 4.193], [1.212, 9.708, 6.675], [0.096, 7.747, 11.273], [1.194, 6.109, 5.214], [3.619, 2.25, 6.382], [4.689, 11.464, 8.744], [8.812, 10.188, 1.782], [1.489, 0.907, 8.716], [10.688, 10.803, 3.633], [11.147, 3.312, 9.376], [4.868, 1.51, 8.325], [8.909, 12.176, 0.547], [6.435, 10.285, 2.278], [11.697, 7.706, 2.192], [0.566, 6.349, 0.761], [4.214, 4.804, 9.823], [5.15, 8.207, 8.519], [9.275, 5.439, 7.085], [10.715, 1.531, 7.926], [8.914, 1.899, 6.495], [9.072, 9.708, 4.872], [8.475, 1.123, 2.51], [0.252, 9.583, 4.512], [6.196, 2.113, 11.917], [2.468, 1.743, 10.618], [7.131, 0.093, 11.375], [5.408, 7.235, 4.691], [4.612, 2.637, 10.313], [8.724, 8.978, 10.973], [0.879, 3.496, 10.555], [9.275, 3.933, 5.352], [5.512, 3.201, 5.469], [4.157, 6.236, 2.999], [10.872, 9.449, 11.613], [1.576, 9.488, 10.638], [9.065, 3.769, 10.315], [2.104, 4.728, 8.987], [6.764, 2.368, 7.233], [11.71, 9.111, 7.941], [4.805, 1.244, 1.205], [1.632, 3.037, 2.08], [1.405, 2.724, 5.83], [0.905, 4.612, 7.0], [2.356, 9.723, 3.452], [3.39, 0.185, 12.054], [12.066, 7.132, 9.068], [2.557, 11.365, 7.73], [10.53, 2.054, 3.016], [3.357, 8.198, 9.975], [9.67, 9.503, 7.063], [2.432, 7.709, 6.441], [4.564, 8.631, 6.303], [1.985, 6.986, 8.591]]}}, "run_times": ["melt and quenches on learned NEPs in LAMMPS, and an anneal on PET-MAD-S 1.6, 6 runs (128 to 132 atoms): 4,046 to 6,480 s each on 4 vCPUs (AMD EPYC).", "r²SCAN+rVV10 relaxation in VASP, 6 runs (128 to 132 atoms): 324 to 1,361 s each on 16 vCPUs (AMD EPYC, Intel Xeon).", "r²SCAN response to a field in VASP, 3 runs (128 atoms): 1,218 to 2,939 s each on 16 vCPUs (AMD EPYC, Intel Xeon).", "r²SCAN+rVV10 force constants in VASP, 3 runs (128 atoms): 452 to 627 s each on 16 vCPUs (AMD EPYC, Intel Xeon).", "r²SCAN+rVV10 elastic constants in VASP, 6 runs (128 to 132 atoms): 582 to 954 s each on 16 vCPUs (AMD EPYC, Intel Xeon).", "HSE06 levels in VASP, 4 runs (128 to 132 atoms): 57 to 86 s each on 16 vCPUs (AMD EPYC, Intel Xeon).", "r²SCAN optical spectrum in VASP, 4 runs (128 to 132 atoms): 308 to 382 s each on 16 vCPUs (AMD EPYC, Intel Xeon).", "r²SCAN response to a field in VASP, with no result: 60 s on 16 vCPUs (Intel Xeon)."]}